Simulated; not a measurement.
{"formula": "Na4LiCoF8", "space_group": "Cmmm", "property": "orbital make-up of the electronic states", "method": {"name": "r²SCAN+U (U = 2.3 eV on Co), with Löwdin's projections of the states", "program": "our DFT code", "known_error": "In our tests on eleven compounds of Cr to Ni, VASP's U, which acts on other orbitals than our DFT code's, gave the d states 1 to 9 points more of the valence edge, in one made the lowest empty state another band's, and moved the d states' centre up by up to 0.4 eV and the anion's p down by up to 0.6 in the five where those were compared, while another choice of orbitals often changes a share by 10 to 60% of itself."}, "notes": ["Our DFT code projects the states on free atoms' orbitals, made orthogonal by Löwdin's method, and our own script averages over energy, so counts and shares are approximate.", "A shell's centre is the mean energy of the middle 80% of its filled states, over all its element's atoms, and its marks are the means around their 10% and 90% points. Its count includes its share of the bonds, so a formally empty shell has one too.", "What a shell has below the lowest energy that is counted, as in the 2s bands of N, O and F, is left out, so its count can be short.", "Energies are from the valence-band top, and states are counted down to −12 eV. A shell may have gaps between its marks, so its centre is a mean and needn't be a level. Weight in a distant band can pull a mark far out, and the centre too.", "The U lowers the filled states of the shell that it acts on and raises the empty ones, so these figures depend on its size.", "The shares of the highest filled and the lowest empty state are means over any states that are degenerate with them. Those within 0.3 eV can differ, since a flatter band nearby can outweigh that state.", "The rest of the states lies in shells that aren't named, such as most elements' outer s, or in no orbital, as between the atoms. Most metals' empty p shells aren't projected on, so their neighbours' counts and shares take in part of that weight.", "The remaining notes are on the crystal's structure and ground state.", "In our tests on five chlorides and bromides, the gap in r²SCAN with a U was up to 1.5 eV too narrow. We have tested no fluoride, whose gap may be several eV too narrow.", "r²SCAN+U can choose the wrong magnetic order, or give one to a crystal that really has none."], "caution": "The crystal's structure or ground state is in some doubt; see the notes after the results.", "values": {"filled_shells": {"Co 3d": {"electrons_per_atom": 6.6, "centre_eV": -4.17, "lower_mark_eV": -6.1, "upper_mark_eV": -0.2}, "F 2p": {"electrons_per_atom": 5.8, "centre_eV": -1.58, "lower_mark_eV": -3.2, "upper_mark_eV": -0.5}}, "shares_within_0.3_eV_of_the_valence_band_top_percent": {"F 2p": 64, "Co 3d": 34, "the rest": 1}, "shares_within_0.3_eV_of_the_conduction_band_bottom_percent": {"Co 3d": 87, "F 2p": 13, "the rest": 1}, "shares_of_the_highest_filled_state_percent": {"F 2p": 76, "Co 3d": 23, "the rest": 1}, "shares_of_the_lowest_empty_state_percent": {"Co 3d": 84, "F 2p": 15, "the rest": 1}}, "structure": {"cell": {"a": 6.508, "b": 9.038, "c": 6.315}, "sites": [["Na", "8m", 0.25, 0.25, 0.2398], ["Li", "2a", 0, 0, 0], ["Co", "2d", 0, 0, 0.5], ["F", "4i", 0, 0.2122, 0], ["F", "4j", 0, 0.217, 0.5], ["F", "8o", 0.1976, 0, 0.2772]], "relaxed_in": "r²SCAN+U (U = 2.3 eV on Co)", "starting_structure": "a calculated one, made by putting other elements into a structure from the Materials Project or the Crystallography Open Database and relaxing it with the learned potential PET-OMat"}, "ground_state": {"method": "r²SCAN+U", "program": "our DFT code", "energy_above_hull_meV_per_atom": 36, "magnetic_order": "antiferromagnetic", "kind_of_order_is_decided_in_this_method": false}, "notes_on_the_results": {"notes": ["The remaining notes are on the crystal's structure and ground state.", "The magnetic order is undecided, since the lowest states are too close to rank with confidence.", "The electrons with a U may settle in several states, and this is the lowest that a search found in this cell."]}, "run_times": {"this_property": ["Our DFT code, r²SCAN+U single point with density of states (28 atoms, 5×5×5 k-mesh, 11×11×11 k-mesh for the density of states, spin-polarised): 2.8 min on 16 vCPUs (Intel Xeon)."]}}